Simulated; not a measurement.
{"formula": "ZnP4", "space_group": "P4_12_12", "property": "point defect", "of": {"defect": "N on P's site", "site": ["P", "8b", 0.0122, 0.8988, 0.1251]}, "method": {"name": "r²SCAN supercell at one k-point, searched from several starting structures in PBEsol, corrected for its size, and set against HSE06's band edges", "program": "VASP 6.6.1, with our DFT code for the band edges and the permittivity, and pydefect 0.10.1 for the correction"}, "notes": ["N₂ is taken as no richer than at 1000 K and 1 bar, and all else is at 0 K.", "The remaining notes are on the crystal's structure and ground state.", "The gap in r²SCAN is typically 20 to 30% too narrow, by our tests."], "caution": "Some of these results are doubtful; see the notes after them.", "values": {"host_band_gap_eV": 1.55, "stable_charges": [0, -2], "further_charges_may_be_stable": true, "transition_levels": [{"charges": "0/-2", "above_valence_band_eV": 1.55, "below_conduction_band_eV": 0.01}], "formation_energy_with_fermi_level_at_valence_band_top_eV": {"0": 1.31, "-2": 4.41}, "formation_energy_with_fermi_level_in_mid_gap_eV": 1.31, "growth_for_these_energies": {"favours_the_defect": "most", "chemical_potentials_from_elements_at_0_K_eV": {"N": -1.03, "P": 0.0}, "in_equilibrium_with": ["the phases into which the crystal would decompose, in its place", "N₂ gas at 1000 K and 1 bar", "elemental P"]}}, "structure": {"cell": {"a": 5.021, "c": 14.531}, "sites": [["Zn", "4a", 0.1969, 0.1969, 0], ["P", "8b", 0.0122, 0.8988, 0.1251], ["P", "8b", 0.0748, 0.6813, 0.799]], "relaxed_in": "r²SCAN", "starting_structure": "a calculated one from the Materials Project"}, "ground_state": {"method": "r²SCAN", "program": "our DFT code", "energy_above_hull_meV_per_atom": 49, "magnetic_order": "none"}, "notes_on_the_results": {"notes": ["Charges from +2 to −2 were calculated, in a supercell of 80 atoms whose images lie 10.0 Å apart. There, at one mean-value k-point, away from Γ, VASP relaxed 17 defect structures with PBEsol, and then, with r²SCAN, the best at each charge that the defect held. A relaxation stops, often at its first step in the second functional, once it is predicted to gain under 4 meV more in the first or 8 meV in the second, and that gain is counted. One that runs out of steps may have up to 50 meV left. The size correction (after Kumagai and Oba) uses a static permittivity of 18 to 76 by axis. Of two sites it is on the one that is lowest at a charge of 0, by 0.36 eV in PBEsol. Its other charges were started only there, and on another site its levels may differ.", "Aligned by the mean electrostatic potential, HSE06's valence-band top lies 0.26 eV below r²SCAN's, and its conduction-band bottom 0.14 eV above r²SCAN's, whose gap is 1.15 eV with the supercell's settings. Unless it is said below, a deep level stays put while those edges move, so its depth changes by that edge's shift.", "The level (0/−2) is where those two charges cross, but the charge −1 may be stable between them, since its hole might trap itself in so polar a crystal, and no distortion that would trap it was calculated. The charge of 0 may not be stable at all, since the state at a charge of −1 may lie lower.", "At a charge of 0, it has 2 P at 1.66 Å, where P had 2 P at 2.19 Å and 2 Zn at 2.54 Å (of which 2 Zn are now 2.87 to 3.06 Å away), and lies 0.5 Å off the site. At a charge of −2, it has 1 P at 1.63 Å and 2 Zn at 2.01 to 2.05 Å, where P had 2 P at 2.19 Å and 2 Zn at 2.54 Å (of which 1 P is now 2.92 Å away), and lies 0.8 Å off the site.", "These energies put the crystal 49 meV per atom above its competing phases of other formulas, so it is taken as level with them, which narrows the chemical potentials' range or fixes them.", "These further numbers aren't settled. With a calculated band mass of 2 free-electron masses, a hydrogen-like model would bind the hole at a charge of −1 by roughly 0.049 eV.", "The level (0/−2) lies inside r²SCAN's own conduction band, and would leave the gap if it moved with that edge to HSE06's. The level (0/−2) lies so near the conduction-band bottom that the charge −2 may not be stable. An electron that might trap itself beside it wasn't sought. Only the nearest neighbours are listed, so longer bonds may be left out."], "on_the_method": {"known_error": "This sort of defect wasn't checked systematically, but donors' levels deeper than 0.1 eV were 0.4 eV from measured ones on average, and anion vacancies' 0.6 eV; formation energies were 0.5 eV off for Schottky and Frenkel pairs, nearly all in halides, and a like calculation of neutral oxygen vacancies was 0.8 eV off."}}, "run_times": {"this_property": ["Our DFT code, r²SCAN single point (20 atoms, 32 k-points): 12 s on 4 vCPUs (AMD EPYC).", "Our DFT code, HSE06 single point with band energies (20 atoms, 50 k-points, bands at 4 k-points): 4.1 min on 16 vCPUs (AMD EPYC).", "Our DFT code, r²SCAN single point with band energies (20 atoms, 50 k-points, bands at 4 k-points): 13 s on 4 vCPUs (AMD EPYC).", "Our DFT code, r²SCAN DFPT Γ-point phonons, permittivity and Born charges with their ground state (20 atoms, 72 k-points, further k-points of its own for the field's response): 92 s on 16 vCPUs (AMD EPYC).", "Our DFT code, r²SCAN DFPT Γ-point phonons with their ground state (20 atoms, 256 k-points): 2.6 min on 16 vCPUs (AMD EPYC).", "pydefect, finite-size charge corrections, 14 runs: 2 to 4 s each on 4 vCPUs (AMD EPYC), summing to 36 s.", "Its runs, timed or not, include those on the perfect crystal, and any on an element, but not those behind its hull of competing phases."]}}